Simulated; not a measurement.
{"title": "Selective deposition: binding and first reactions of Ru(EtCp)₂ [bis(ethylcyclopentadienyl)ruthenium] on hydroxylated monoclinic HfO₂(-111), with 2.3 terminal OH and 2.3 bridging OH per nm²", "notation": "A star marks what is bound to the surface. EtCp is ethylcyclopentadienyl.", "series": [{"series": "Selective deposition: Ru(EtCp)₂ [bis(ethylcyclopentadienyl)ruthenium] on each surface", "what_changes": "the surface"}, {"series": "Selective deposition: each precursor on hydroxylated monoclinic HfO₂(-111), with 2.3 terminal OH and 2.3 bridging OH per nm²", "what_changes": "the precursor"}], "method": {"slab": "The slab was cut from the bulk crystal, with 3 trilayers, of which the lowest is held. Water was split on it, at places that were sought with the learned potential PET-MAD and ranked in r²SCAN+rVV10. Its back has the same ending, which is held too. For this record DFT relaxed all but the 45 held atoms of the slab's 126 (Hf₃₆H₁₂O₇₈), in a periodic cell of 11.87 by 12.09 Å at 114° (1.31 nm²) that is 32.5 Å high.", "dft": "Plane-wave PAW DFT, with a cutoff of 540 eV (around which the plane waves fade out), the Γ point alone, Gaussian smearing of 0.01 eV and a dipole correction. Each gas is one molecule in a box, at the same cutoff. Structures were converged on r²SCAN+rVV10's own forces, to 0.03 eV/Å unless a doubt says otherwise, by our optimiser, in which a learned potential only chooses the next point. Each energy is then a single point with a search for lower electronic states, magnetic ones included. The values in HSE06-D3(BJ), optB88-vdW, rev-vdW-DF2 and ωB97M-V are such single points on r²SCAN+rVV10's structures, and not those methods' own minima or saddles.", "search_for_poses": "Poses of the whole molecule were proposed by the learned potential PET-MAD-S 1.6.0 and another learned potential, from 240 starts and by brief heating. DFT relaxed 7 of the lowest. The bound state is the lowest that stayed whole, of those and of the reactions' own starts, and a lower one may exist.", "search_for_reactions": "The sorts of reaction were chosen by rule, from the molecule's groups and the face's sites. Each was searched with the potential PET-MAD (PET-MAD-S 1.6, learned from r²SCAN without spin), with D3(BJ) added, from many docked starts at a few sites of each kind and from the lowest poses, by climbing from half-made bonds and by driving them. A second search with a learned potential proposed further paths. DFT followed the likeliest paths of the likeliest sorts, going by their tops and by how firmly their products are held. A product is its own path's, and a lower one may lie at another site. A saddle has a negative curvature in DFT, and was followed down on both sides. No barrier was searched for between the gas, the bound state and a path's own start. A lower path, or another reaction altogether, may exist.", "warnings": "The optimiser's points go through the program's interface for dynamics, which can warn of a trajectory's energy whenever the search jumps to an unrelated structure. A real change of electronic state at a given structure shows against its single point, and is then listed as a doubt.", "states": "All of these are r²SCAN+rVV10's, unless a key names another method. An atom's number is its place in the cell, and a bonded neighbour is any atom within about 1.3 times the sum of the covalent radii, which at a saddle can be a mere contact. Energies count from the surface before the step, with any arriving gas far away. An imaginary wavenumber is from DFT's curvature along a direction that the optimiser's model gave, so its size is a lower limit. A slab's gap and edges are those of the whole thin slab at its k-points, surface states and underside included, so they aren't the material's own. Where a molecule has no bound empty level, its LUMO is a state of its box. The dipole is the whole cell's, and is positive where its positive end is on top. Lists of vibrations hold the other atoms still, and so can give a smaller imaginary one. Positions are those of the molecule and the atoms that hold it, with the vacuum along +z."}, "known_errors": ["This method's transition states missed our check against measurements: r²SCAN+rVV10 put 18 of 19, mostly of small molecules on silicon and metals, lower against the gas than experiments do, and was off by 0.38 eV on average (76% of their mean size, or 3.7 decades in a rate at 250 °C), and rev-vdW-DF2 by 0.30 eV (59%). A second check judged r²SCAN+rVV10's mean errors by pass marks that we fixed beforehand. Its measurements are mostly of small molecules, and its desorptions mostly of weakly bound ones, near 200 K. The 55 free-energy barriers to desorption from metals were 22% off, mostly too high, which passes, but is no better than guessing one value for all (rev-vdW-DF2 was 30% off, mostly too low, and misses). Without Au and Ag r²SCAN+rVV10's error is 32%, which would miss. The 31 on bare oxides and graphite were 18% off, which passes (rev-vdW-DF2 was 29% off, and misses). The 20 prefactors of desorption were 1.5 decades off, mostly too high, which only just passes, but is no better than guessing one value for all. The 16 free-energy barriers to a first reaction on metals were 26% off, mostly too low, which misses (rev-vdW-DF2 was 26% off, mostly too low, and misses). The 14 free-energy barriers to a layer's decomposition on metals were 51% off, mostly too high, which misses, and is no better than guessing one value for all (rev-vdW-DF2 was 50% off, and misses). The worst was four times too high, in a perfect layer that left its fragments no free site, and 3 more layers gave no value. The 10 chances that a precursor reacts at a collision were 4.2 decades off, too high in 8, which misses, and is no better than guessing one value for all (rev-vdW-DF2 was 4.0 decades off, too high in 8, and misses). About half of those references are our estimates from the dose that saturates a face, whereas the calculation is for its best site. The 12 chances that H₂ or CH₄ reacts at a collision with a metal were 1.6 decades off, too high in 12, which passes (rev-vdW-DF2 was 1.0 decades off, too high in 10, and passes). The 43 full layers' densities were 27% off, which misses. On metals the outcome was right for 42 of 43 molecules that react on heating, and 18 of 27 that leave whole, which misses. Another 5 of its slowest cases hadn't ended. No rate was checked for a precursor of Mo, Ru or Hf, on a native oxide, or for any precursor on a layer.", "In r²SCAN+rVV10, 39 bound states moved by 0.02 eV on average (1% of the binding), and by 0.2 eV at most. The tops of 34 fastest reactions moved by 0.11 eV (11% of the barrier): four were lower by 0.1 to 0.5 eV, and three were higher, the worst by 0.8 and 1.2 eV. Once a slower reaction's top fell by 0.5 eV, which made it the fastest. Both searches share their potentials and their rules for sites, so they can miss the same path.", "Outside the rates, energies are electronic ones, extrapolated to no smearing, with no zero-point, thermal or entropy terms and no spin–orbit coupling. They hold for this slab and coverage, and the slab's size wasn't varied for this case.", "The face is one ideal slab, without steps, defects or impurities other than any that its description names, and it carries one such molecule in each cell.", "These are calculated steps on ideal slabs, and no forecast of whether or where a film grows, even where the methods agree. A rule that we built on such steps called 22 of 50 published cases of selective deposition rightly (44%), where always saying “no selectivity” gets 25."], "doubts": ["A terminal OH can lean over to bridge two Hf at almost no change of energy, so an adsorbate can move it. On the like face of ZrO₂ every OH is bridging."], "binding": {"value": {"quantity": "adsorption energy, which is negative where it binds. With its sign turned it's the barrier to desorption, if none lies in the way of adsorption", "eV": {"r²SCAN+rVV10": -1.15, "HSE06-D3(BJ)": -1.29, "optB88-vdW": -1.16, "rev-vdW-DF2": -0.87, "ωB97M-V": -1.2}, "agreement": "The slab's 5 methods with dispersion agree on the sign, and span 0.42 eV, or 37% of r²SCAN+rVV10's value."}, "relaxed_poses_above_the_lowest_in_r²SCAN+rVV10_eV": "0.00, 0.01, 0.02, 0.04, 0.05, 0.05, 0.08. These are the relaxations' own energies, before any search for a lower magnetic state.", "held_by": "1 bond between its C and the face's Hf", "shortest_distances_Å": {"its C to the face's Hf": 2.87}, "states": {"the surface alone": {"bonded_neighbours_Å": {"Hf107": "O83 1.99, O96 2.05, O116 2.12, O85 2.13, O109 2.16, O114 2.23"}, "bader_charges_e": {"Hf107": 2.72}, "gap_eV": {"r²SCAN+rVV10": 4.86, "HSE06-D3(BJ)": 5.98}, "band_edges_from_the_vacuum_eV": {"r²SCAN+rVV10": {"highest_filled": -7.01, "lowest_empty": -2.15}, "HSE06-D3(BJ)": {"highest_filled": -7.74, "lowest_empty": -1.76}}, "dipole_e_Å": 0.01}, "the free molecule": {"bonded_neighbours_Å": {"Ru127": "10 C at 2.18 to 2.19", "C133": "H142 1.08, C134 1.43, C132 1.43, Ru127 2.18", "H142": "C133 1.08"}, "bader_charges_e": {"Ru127": 0.66, "C133": -0.11, "H142": 0.04}, "homo_lumo_gap_eV": {"r²SCAN+rVV10": 4.27, "HSE06-D3(BJ)": 5.01}}, "the bound molecule": {"bonded_neighbours_Å": {"Hf107": "O83 2.01, O96 2.06, O85 2.13, O109 2.15, O116 2.15, O114 2.24, C133 2.87", "Ru127": "10 C at 2.15 to 2.20", "C133": "H142 1.09, C134 1.44, C132 1.44, Ru127 2.15, Hf107 2.87", "H142": "C133 1.09"}, "bader_charges_e": {"Hf107": 2.72, "Ru127": 0.67, "C133": -0.21, "H142": 0.02, "sum over the atoms from the gas": 0.04}, "gap_eV": {"r²SCAN+rVV10": 3.26, "HSE06-D3(BJ)": 4.38}, "dipole_e_Å": 0.37}}, "vibrations": {"method": "r²SCAN+rVV10, harmonic, with imaginary wavenumbers written as negative", "moving_atoms": "C14H18Ru", "zero_point_energy_less_the_reactants_eV": 0.02, "wavenumbers_per_cm": [3237, 3230, 3228, 3219, 3208, 3207, 3204, 3123, 3105, 3091, 3080, 3072, 3056, 3031, 3019, 3000, 2991, 2982, 1511, 1502, 1495, 1483, 1483, 1480, 1475, 1465, 1420, 1404, 1400, 1395, 1390, 1382, 1372, 1367, 1337, 1330, 1289, 1283, 1246, 1231, 1224, 1222, 1102, 1082, 1070, 1068, 1063, 1056, 1051, 1049, 1033, 1016, 987, 979, 926, 915, 902, 893, 886, 874, 861, 848, 838, 827, 818, 813, 797, 792, 682, 653, 623, 606, 598, 583, 489, 469, 441, 423, 394, 383, 348, 333, 296, 259, 238, 231, 201, 191, 139, 110, 95, 83, 72, 62, 51, 47, 42, 28, 18]}, "positions_Å": "O83 12.25 9.91 13.60; O85 9.47 10.88 13.93; O96 12.52 12.42 14.82; Hf107 11.26 10.82 15.09; O109 10.33 8.90 15.37; O114 10.18 12.74 15.51; O116 12.99 10.04 16.10; Ru127 10.42 11.60 19.95; C128 9.43 9.72 19.37; C129 8.58 10.82 19.02; C130 7.17 11.05 19.46; C131 6.15 10.86 18.34; C132 9.30 11.64 18.10; C133 10.59 11.04 17.87; C134 10.68 9.85 18.68; H135 9.17 8.92 20.04; H136 6.95 10.37 20.29; H137 7.08 12.07 19.86; H138 6.32 11.60 17.55; H139 5.13 10.99 18.72; H140 6.24 9.87 17.90; H141 8.93 12.54 17.64; H142 11.45 11.53 17.42; H143 11.52 9.18 18.72; C144 12.20 12.60 20.67; C145 11.16 13.57 20.46; C146 11.22 14.77 19.56; C147 11.87 14.52 18.20; C148 10.09 13.23 21.34; C149 10.45 12.06 22.08; C150 11.76 11.68 21.67; H151 13.15 12.57 20.15; H152 10.20 15.15 19.43; H153 11.78 15.56 20.08; H154 11.23 13.84 17.62; H155 12.85 14.04 18.28; H156 12.00 15.45 17.65; H157 9.15 13.77 21.42; H158 9.85 11.56 22.82; H159 12.32 10.83 22.04"}, "reactions": [{"sort": "exchange of its EtCp with the face's O–H", "equation": "O–H* + Ru(EtCp)₂ → O–Ru(EtCp)* + EtCpH", "reacting_bonds": {"where_the_path's_search_began": "at an OH bonded to one Hf, with that group's own hydrogen", "bonds_to_form": ["H124–C128", "Ru127–O121"], "bonds_to_break": ["O121–H124"], "bonds_free_to_break_or_stay": ["Ru127–C128", "Ru127–C129", "Ru127–C132", "Ru127–C133", "Ru127–C134"]}, "outcome": "Two saddles were found on the path. The product has a lower form, which DFT relaxed from another start, and the way to it wasn't calculated.", "doubts": ["Its rate, and any one energy for its whole equation, let the by-product leave as the product takes its settled form, which has more bonds to the face. No barrier to that was searched for, so the rate is an upper limit."], "values": [{"quantity": "barrier, from the bound molecule to the highest saddle", "eV": {"r²SCAN+rVV10": 2.06, "HSE06-D3(BJ)": 2.26, "optB88-vdW": 1.9, "rev-vdW-DF2": 1.98, "ωB97M-V": 2.48}, "agreement": "The slab's 5 methods with dispersion span 0.58 eV, or 28% of r²SCAN+rVV10's value."}, {"quantity": "energy of the highest saddle, from the reactants apart", "eV": {"r²SCAN+rVV10": 0.92, "HSE06-D3(BJ)": 0.97, "optB88-vdW": 0.73, "rev-vdW-DF2": 1.11, "ωB97M-V": 1.28}, "agreement": "The slab's 5 methods with dispersion agree on the sign, and span 0.55 eV, or 60% of r²SCAN+rVV10's value."}, {"quantity": "reaction energy with all the products on the surface, from the reactants apart", "eV": {"r²SCAN+rVV10": 0.28, "HSE06-D3(BJ)": 0.39, "optB88-vdW": 0.05, "rev-vdW-DF2": 0.45, "ωB97M-V": 0.59}, "agreement": "The slab's 5 methods with dispersion agree on the sign, and span 0.54 eV, or 193% of r²SCAN+rVV10's value."}, {"quantity": "reaction energy with the by-product in the gas, from the reactants apart", "eV": {"r²SCAN+rVV10": 1.99, "HSE06-D3(BJ)": 1.99, "optB88-vdW": 1.69, "rev-vdW-DF2": 1.96, "ωB97M-V": 2.15}, "agreement": "The slab's 5 methods with dispersion agree on the sign, and span 0.46 eV, or 23% of r²SCAN+rVV10's value."}, {"quantity": "the same, with the product in its settled form", "eV": {"r²SCAN+rVV10": 0.97, "HSE06-D3(BJ)": 0.97, "optB88-vdW": 0.85, "rev-vdW-DF2": 1.09, "ωB97M-V": 1.16}, "agreement": "The slab's 5 methods with dispersion agree on the sign, and span 0.31 eV, or 32% of r²SCAN+rVV10's value."}, {"quantity": "desorption energy of the by-product, which includes the surface's relaxation afterwards, with no barrier searched for", "eV": {"r²SCAN+rVV10": 1.71, "HSE06-D3(BJ)": 1.6, "optB88-vdW": 1.64, "rev-vdW-DF2": 1.51, "ωB97M-V": 1.56}, "agreement": "The slab's 5 methods with dispersion agree on the sign, and span 0.20 eV, or 12% of r²SCAN+rVV10's value."}], "states": [{"state": "the path's start", "is": "a minimum", "energy_eV": -1.01, "lengths_Å": {"H124–C128": 2.86, "Ru127–O121": 3.73, "O121–H124": 0.97, "Ru127–C128": 2.19, "Ru127–C129": 2.22, "Ru127–C132": 2.19, "Ru127–C133": 2.17, "Ru127–C134": 2.17}, "bonded_neighbours_Å": {"O121": "H124 0.97, Hf97 2.00", "H124": "O121 0.97", "Ru127": "10 C at 2.17 to 2.22", "C128": "H135 1.08, C134 1.43, C129 1.43, Ru127 2.19", "C129": "C132 1.43, C128 1.43, C130 1.50, Ru127 2.22", "C132": "H141 1.08, C133 1.43, C129 1.43, Ru127 2.19", "C133": "H142 1.08, C134 1.43, C132 1.43, Ru127 2.17", "C134": "H143 1.08, C128 1.43, C133 1.43, Ru127 2.17"}, "bader_charges_e": {"O121": -1.28, "H124": 0.59, "Ru127": 0.64, "C128": -0.12, "C129": -0.09, "C132": -0.12, "C133": -0.11, "C134": -0.11, "sum over the atoms from the gas": 0.02}, "gap_eV": {"r²SCAN+rVV10": 3.29, "HSE06-D3(BJ)": 4.4}, "dipole_e_Å": 0.42}, {"state": "saddle 1", "is": "a saddle", "energy_eV": 0.46, "lengths_Å": {"H124–C128": 2.07, "Ru127–O121": 2.44, "O121–H124": 0.97, "Ru127–C128": 2.97, "Ru127–C129": 2.85, "Ru127–C132": 2.27, "Ru127–C133": 2.14, "Ru127–C134": 2.48}, "angles_deg": {"O121–H124–C128": 133, "Ru127–C128–H124": 60, "H124–O121–Ru127": 91, "C128–Ru127–O121": 62, "C129–Ru127–O121": 69, "C132–Ru127–O121": 99, "C133–Ru127–O121": 113, "C134–Ru127–O121": 83}, "imaginary_wavenumber_per_cm": 60, "bonded_neighbours_Å": {"O121": "H124 0.97, Hf97 2.04", "H124": "O121 0.97", "Ru127": "8 C at 2.08 to 2.48", "C128": "H135 1.08, C129 1.39, C134 1.43", "C129": "C128 1.39, C132 1.44, C130 1.50", "C132": "H141 1.08, C133 1.43, C129 1.44, Ru127 2.27", "C133": "H142 1.08, C134 1.42, C132 1.43, Ru127 2.14", "C134": "H143 1.08, C133 1.42, C128 1.43, Ru127 2.48"}, "bader_charges_e": {"O121": -1.27, "H124": 0.58, "Ru127": 0.74, "C128": -0.09, "C129": -0.06, "C132": -0.15, "C133": -0.12, "C134": -0.12}, "gap_eV": {"r²SCAN+rVV10": 2.02, "HSE06-D3(BJ)": 2.98}, "dipole_e_Å": 0.06}, {"state": "intermediate 1", "is": "a minimum", "energy_eV": 0.37, "lengths_Å": {"H124–C128": 2.03, "Ru127–O121": 2.15, "O121–H124": 0.98, "Ru127–C128": 3.44, "Ru127–C129": 3.13, "Ru127–C132": 2.33, "Ru127–C133": 2.25, "Ru127–C134": 2.98}}, {"state": "saddle 2", "is": "a saddle", "energy_eV": 0.92, "lengths_Å": {"H124–C128": 1.32, "Ru127–O121": 2.1, "O121–H124": 1.29, "Ru127–C128": 2.99, "Ru127–C129": 2.94, "Ru127–C132": 2.42, "Ru127–C133": 2.2, "Ru127–C134": 2.52}, "angles_deg": {"O121–H124–C128": 151, "Ru127–C128–H124": 58, "H124–O121–Ru127": 94, "C128–Ru127–O121": 56, "C129–Ru127–O121": 70, "C132–Ru127–O121": 98, "C133–Ru127–O121": 107, "C134–Ru127–O121": 77}, "imaginary_wavenumber_per_cm": 1092, "bonded_neighbours_Å": {"O121": "Hf97 1.98, Ru127 2.10", "H124": "C128 1.32", "Ru127": "O121 2.10, 8 C at 2.11 to 2.52", "C128": "H135 1.09, H124 1.32, C129 1.45, C134 1.47", "C129": "C132 1.39, C128 1.45, C130 1.49", "C132": "H141 1.08, C129 1.39, C133 1.44, Ru127 2.42", "C133": "H142 1.08, C134 1.40, C132 1.44, Ru127 2.20", "C134": "H143 1.08, C133 1.40, C128 1.47, Ru127 2.52"}, "bader_charges_e": {"O121": -1.2, "H124": 0.38, "Ru127": 0.81, "C128": -0.17, "C129": -0.03, "C132": -0.13, "C133": -0.11, "C134": -0.12}, "gap_eV": {"r²SCAN+rVV10": 2.34, "HSE06-D3(BJ)": 3.35}, "dipole_e_Å": 0.41}, {"state": "the path's end", "is": "a minimum", "energy_eV": 0.28, "lengths_Å": {"H124–C128": 1.09, "Ru127–O121": 2.07, "O121–H124": 2.21, "Ru127–C128": 2.77, "Ru127–C129": 2.39, "Ru127–C132": 2.2, "Ru127–C133": 2.12, "Ru127–C134": 2.22}, "bonded_neighbours_Å": {"O121": "Hf97 1.90, Ru127 2.07", "H124": "C128 1.09", "Ru127": "O121 2.07, 9 C at 2.12 to 2.39", "C128": "H124 1.09, H135 1.10, C134 1.51, C129 1.51", "C129": "C132 1.40, C130 1.50, C128 1.51, Ru127 2.39", "C132": "H141 1.08, C129 1.40, C133 1.44, Ru127 2.20", "C133": "H142 1.08, C134 1.42, C132 1.44, Ru127 2.12", "C134": "H143 1.08, C133 1.42, C128 1.51, Ru127 2.22"}, "bader_charges_e": {"O121": -1.2, "H124": 0.02, "Ru127": 0.92, "C128": 0.07, "C129": -0.07, "C132": -0.11, "C133": -0.11, "C134": -0.12}, "gap_eV": {"r²SCAN+rVV10": 2.7, "HSE06-D3(BJ)": 3.81}, "dipole_e_Å": 0.86}, {"state": "the surface after the step", "is": "a minimum", "lengths_Å": {"Ru127–O121": 1.86}, "bonded_neighbours_Å": {"O121": "Ru127 1.86, Hf97 2.02", "Ru127": "O121 1.86, C148 2.12, C145 2.13, C149 2.13, C150 2.14, C144 2.14"}, "bader_charges_e": {"O121": -1.2, "Ru127": 0.69}, "gap_eV": {"r²SCAN+rVV10": 2.11, "HSE06-D3(BJ)": 3.25}, "band_edges_from_the_vacuum_eV": {"r²SCAN+rVV10": {"highest_filled": -4.41, "lowest_empty": -2.3}, "HSE06-D3(BJ)": {"highest_filled": -4.98, "lowest_empty": -1.73}}, "dipole_e_Å": 0.32}, {"state": "the leaving gas", "is": "a molecule of C₇H₁₀", "lengths_Å": {"H124–C128": 1.1}, "bonded_neighbours_Å": {"H124": "C128 1.10", "C128": "H124 1.10, H135 1.10, C134 1.50, C129 1.50", "C129": "C132 1.35, C130 1.49, C128 1.50", "C132": "H141 1.08, C129 1.35, C133 1.46", "C133": "H142 1.08, C134 1.35, C132 1.46", "C134": "H143 1.08, C133 1.35, C128 1.50"}, "bader_charges_e": {"H124": 0.02, "C128": 0.01, "C129": -0.04, "C132": -0.05, "C133": -0.04, "C134": -0.05}, "homo_lumo_gap_eV": {"r²SCAN+rVV10": 3.97, "HSE06-D3(BJ)": 4.78}}, {"state": "the settled product", "bonded_neighbours_Å": {"O121": "Hf97 1.95, Ru127 1.97", "Ru127": "O121 1.97, O109 2.11, C149 2.11, C145 2.11, C148 2.13, C150 2.16, C144 2.17"}, "bader_charges_e": {"O121": -1.18, "Ru127": 0.77}, "gap_eV": {"r²SCAN+rVV10": 1.83, "HSE06-D3(BJ)": 3.11}, "dipole_e_Å": 0.28}], "vibrations_at_its_top": {"method": "r²SCAN+rVV10, harmonic, with imaginary wavenumbers written as negative", "moving_atoms": "C14H19ORu", "zero_point_energy_less_the_reactants_eV": -0.13, "wavenumbers_per_cm": [3213, 3204, 3201, 3195, 3189, 3176, 3176, 3101, 3097, 3096, 3095, 3079, 3062, 3050, 3021, 3016, 3009, 2957, 1516, 1503, 1502, 1494, 1486, 1484, 1483, 1477, 1469, 1424, 1418, 1416, 1392, 1386, 1379, 1357, 1350, 1331, 1321, 1292, 1279, 1260, 1235, 1231, 1213, 1169, 1087, 1084, 1078, 1072, 1060, 1054, 1047, 1027, 1027, 983, 981, 965, 932, 914, 911, 899, 881, 862, 848, 836, 831, 824, 822, 790, 785, 775, 735, 682, 671, 642, 616, 598, 579, 515, 484, 436, 419, 384, 373, 337, 334, 303, 267, 242, 220, 206, 189, 183, 154, 145, 110, 97, 96, 87, 83, 75, 50, 47, 37, 23, -1098]}, "positions_Å": {"saddle 2": "Hf97 8.26 9.30 14.87; O121 8.12 8.98 16.82; H124 9.02 8.19 17.30; Ru127 7.25 9.36 18.69; C128 9.53 7.48 18.29; C129 10.06 8.60 19.03; C130 11.25 9.41 18.64; C131 10.85 10.79 18.12; C132 9.18 8.91 20.07; C133 8.13 7.93 20.11; C134 8.30 7.09 18.99; H135 10.19 6.73 17.85; H136 11.92 9.54 19.51; H137 11.83 8.88 17.88; H138 10.11 10.67 17.31; H139 11.71 11.38 17.79; H140 10.32 11.37 18.87; H141 9.33 9.70 20.79; H142 7.45 7.77 20.93; H143 7.72 6.21 18.77; C144 6.35 10.46 20.29; C145 6.72 11.38 19.24; C146 7.62 12.57 19.35; C147 6.82 13.85 19.60; C148 5.99 11.01 18.08; C149 5.19 9.85 18.37; C150 5.42 9.52 19.75; H151 6.73 10.48 21.30; H152 8.34 12.41 20.16; H153 8.19 12.67 18.42; H154 6.11 14.01 18.78; H155 7.48 14.72 19.65; H156 6.26 13.79 20.53; H157 6.09 11.55 17.14; H158 4.50 9.36 17.70; H159 4.96 8.70 20.28", "the surface after the step": "Hf97 8.25 9.28 14.80; O121 7.96 8.75 16.72; Ru127 7.07 9.75 18.02; C144 6.92 10.45 20.04; C145 7.13 11.55 19.15; C146 8.28 12.50 19.15; C147 7.90 13.86 19.75; C148 6.02 11.58 18.24; C149 5.14 10.49 18.57; C150 5.71 9.79 19.68; H151 7.61 10.13 20.80; H152 9.11 12.06 19.71; H153 8.62 12.65 18.12; H154 7.11 14.33 19.16; H155 8.75 14.53 19.76; H156 7.53 13.75 20.77; H157 5.91 12.27 17.42; H158 4.23 10.21 18.05; H159 5.32 8.89 20.13"}}, {"sort": "scission of its Ru–EtCp bond", "equation": "Ru(EtCp)₂ → Ru(EtCp)* + EtCp*", "reacting_bonds": {"where_the_path's_search_began": "with the molecule's Ru brought to an OH bonded to one Hf, and its C to a Hf atom bonded to six O", "bonds_to_form": ["Ru127–O121", "C133–Hf108"], "bonds_to_break": ["Ru127–C128", "Ru127–C129", "Ru127–C132", "Ru127–C133", "Ru127–C134"]}, "outcome": "Two saddles were found on the path. The product has a lower form, which a learned potential found and DFT relaxed, and the way to it wasn't calculated. The reaction energy is that form's.", "values": [{"quantity": "barrier, from the bound molecule to the highest saddle", "eV": {"r²SCAN+rVV10": 2.67, "HSE06-D3(BJ)": 2.82, "optB88-vdW": 2.54, "rev-vdW-DF2": 2.6, "ωB97M-V": 2.9}, "agreement": "The slab's 5 methods with dispersion span 0.36 eV, or 13% of r²SCAN+rVV10's value."}, {"quantity": "energy of the highest saddle, from the reactants apart", "eV": {"r²SCAN+rVV10": 1.52, "HSE06-D3(BJ)": 1.53, "optB88-vdW": 1.38, "rev-vdW-DF2": 1.74, "ωB97M-V": 1.69}, "agreement": "The slab's 5 methods with dispersion agree on the sign, and span 0.36 eV, or 24% of r²SCAN+rVV10's value."}, {"quantity": "reaction energy with all the products on the surface, from the reactants apart", "eV": {"r²SCAN+rVV10": 0.63, "HSE06-D3(BJ)": 0.52, "optB88-vdW": 0.65, "rev-vdW-DF2": 1.04, "ωB97M-V": 0.72}, "agreement": "The slab's 5 methods with dispersion agree on the sign, and span 0.52 eV, or 83% of r²SCAN+rVV10's value."}], "notes": ["Where two minima follow each other on the path, the saddle between them wasn't located. They can differ in conformation or in bonding."], "states": [{"state": "saddle 1", "is": "a saddle", "energy_eV": 1.52, "lengths_Å": {"Ru127–O121": 2.81, "C133–Hf108": 3.09, "Ru127–C128": 2.98, "Ru127–C129": 3.06, "Ru127–C132": 2.48, "Ru127–C133": 2.15, "Ru127–C134": 2.36}, "angles_deg": {"C128–Ru127–O121": 109, "C129–Ru127–O121": 123, "C132–Ru127–O121": 108, "C133–Ru127–O121": 75, "C134–Ru127–O121": 80, "Ru127–C133–Hf108": 127}, "imaginary_wavenumber_per_cm": 92, "bonded_neighbours_Å": {"Hf108": "O82 2.01, O95 2.07, O87 2.13, O110 2.14, O115 2.16, O113 2.23", "O121": "H124 0.96, Hf97 2.06", "Ru127": "8 C at 2.09 to 2.48", "C128": "H135 1.08, C129 1.38, C134 1.44", "C129": "C128 1.38, C132 1.44, C130 1.49", "C132": "H141 1.08, C133 1.42, C129 1.44, Ru127 2.48", "C133": "H142 1.09, C132 1.42, C134 1.43, Ru127 2.15", "C134": "H143 1.08, C133 1.43, C128 1.44, Ru127 2.36"}, "bader_charges_e": {"Hf108": 2.72, "O121": -1.25, "Ru127": 0.66, "C128": -0.06, "C129": -0.03, "C132": -0.14, "C133": -0.23, "C134": -0.15, "sum over the atoms from the gas": 0.04}, "gap_eV": {"r²SCAN+rVV10": 1.64, "HSE06-D3(BJ)": 2.63}, "dipole_e_Å": 0.26}, {"state": "the settled product", "bonded_neighbours_Å": {"Hf108": "O82 2.13, O87 2.16, O110 2.16, O95 2.16, O115 2.19, O113 2.21, C133 2.40", "O121": "H124 0.96, Ru127 2.10, Hf97 2.13", "Ru127": "O121 2.10, O105 2.28, O95 2.34, C148 2.12, C150 2.13, C145 2.13, C144 2.14, C149 2.14", "C128": "H135 1.08, C134 1.38, C129 1.44", "C129": "C132 1.38, C128 1.44, C130 1.50", "C132": "H141 1.08, C129 1.38, C133 1.45", "C133": "H142 1.10, C134 1.44, C132 1.45, Hf108 2.40", "C134": "H143 1.08, C128 1.38, C133 1.44"}, "bader_charges_e": {"Hf108": 2.69, "O121": -1.23, "Ru127": 0.76, "C128": -0.12, "C129": -0.05, "C132": -0.11, "C133": -0.33, "C134": -0.07}, "gap_eV": {"r²SCAN+rVV10": 2.09, "HSE06-D3(BJ)": 3.04}, "dipole_e_Å": 0.21}]}], "rates": {"about": "Rates are by transition-state theory, from each named method's energies on r²SCAN+rVV10's structures, with a value for each temperature. The spread is the range of the methods' logarithms. rev-vdW-DF2 and optB88-vdW are close kin, so their agreement shows little. Gases are ideal, with their translation, rigid rotation, symmetry number and spin. Calculated vibrations are r²SCAN+rVV10's harmonic ones, of the whole molecule and of the surface's light atoms that it engages. A small imaginary one counts as real, and any under 50 cm⁻¹ is raised to that. Estimated vibrations come from a rule of ours, which turns a gas's rigid motions into soft vibrations and is fitted to calculated ones, so their prefactors are only typical ones. On 919 calculated states, most of them outside that fit, it misses the free energy's thermal part by 12% on average (about 13-fold in a rate at 280 °C), and by far more with bulky ligands, so it's shifted to match a like calculated state where there is one. Every site is taken to cover 0.2 nm², to match the calculated one, to ignore its neighbours and to trap each molecule that strikes it while it's empty. Desorption follows from that by detailed balance. “At once” marks a constant over kT/h, about 10¹³ s⁻¹, where this theory fails and no spread is given. A reaction's rate is how fast an unreacted site is converted for good, if that were its only reaction. A product can fall back until its by-product leaves, or until a further step uses it up, which is assumed to take a second. Only the time that a site spends unreacted is counted, so a rate can exceed that step's. The rate includes the wait for a molecule, so it can't exceed the collisions, and methods that all reach that limit may still differ on the barrier. Tunnelling, other conformers and a weakly bound molecule's free gliding are left out, so the spread isn't the whole error. These are single steps on an ideal face, and not rates of growth.", "celsius": [150, 250, 350, 450], "gas_pressure_Pa": 10, "log10_collisions_with_a_site_per_second": [4.2, 4.1, 4.1, 4.1], "the_whole_molecule": {"vibrations": "calculated", "entropy_of_adsorption_J_per_mol_K_at_250_C_and_1_bar": -189, "desorption": {"log10_prefactor_per_second_at_250_C": 17.8, "arrhenius_activation_energy_eV_at_250_C": {"r²SCAN+rVV10": 1.04, "rev-vdW-DF2": 0.76, "optB88-vdW": 1.06, "HSE06-D3(BJ)": 1.18, "ωB97M-V": 1.09}, "log10_rate_constant_per_second": {"r²SCAN+rVV10": [5.4, 7.8, 9.4, 10.5], "rev-vdW-DF2": [8.7, 10.5, 11.6, 12.4], "optB88-vdW": [5.2, 7.6, 9.2, 10.4], "HSE06-D3(BJ)": [3.7, 6.4, 8.2, 9.5], "ωB97M-V": [4.7, 7.2, 8.9, 10.1], "spread": [5.0, 4.1, 3.4, 2.9]}}, "log10_share_of_sites_taken_if_it_did_not_react": {"r²SCAN+rVV10": [-1.2, -3.6, -5.3, -6.4], "rev-vdW-DF2": [-4.5, -6.3, -7.5, -8.4], "optB88-vdW": [-1.0, -3.5, -5.1, -6.3], "HSE06-D3(BJ)": [-0.1, -2.3, -4.1, -5.4], "ωB97M-V": [-0.6, -3.1, -4.8, -6.0], "spread": [4.4, 4.0, 3.4, 3.0]}}, "reactions": [{"equation": "O–H* + Ru(EtCp)₂ → O–Ru(EtCp)* + EtCpH", "vibrations": "calculated", "over_its_transition_state_from_the_bound_molecule": {"log10_prefactor_per_second_at_250_C": 12.7, "arrhenius_activation_energy_eV_at_250_C": {"r²SCAN+rVV10": 1.92, "rev-vdW-DF2": 1.84, "optB88-vdW": 1.76, "HSE06-D3(BJ)": 2.12, "ωB97M-V": 2.35}, "log10_rate_constant_per_second": {"r²SCAN+rVV10": [-10.2, -5.8, -2.9, -0.7], "rev-vdW-DF2": [-9.2, -5.0, -2.2, -0.1], "optB88-vdW": [-8.3, -4.3, -1.5, 0.4], "HSE06-D3(BJ)": [-12.5, -7.7, -4.4, -2.1], "ωB97M-V": [-15.2, -9.9, -6.3, -3.7], "spread": [6.9, 5.6, 4.8, 4.1]}}, "log10_reverse_rate_constant_per_second": {"r²SCAN+rVV10": [7.6, 8.7, 9.5, 10.1], "rev-vdW-DF2": [7.3, 8.5, 9.3, 9.9], "optB88-vdW": [7.0, 8.3, 9.1, 9.8], "HSE06-D3(BJ)": [8.3, 9.3, 10.0, 10.5], "ωB97M-V": [6.9, 8.2, 9.0, 9.7], "spread": [1.4, 1.1, 1.0, 0.8]}, "log10_chance_that_a_colliding_molecule_reacts_before_it_leaves": {"r²SCAN+rVV10": [-15.6, -13.6, -12.2, -11.2], "rev-vdW-DF2": [-18.0, -15.5, -13.8, -12.6], "optB88-vdW": [-13.4, -11.9, -10.8, -9.9], "HSE06-D3(BJ)": [-16.2, -14.1, -12.6, -11.6], "ωB97M-V": [-20.0, -17.1, -15.2, -13.8], "spread": [6.6, 5.2, 4.4, 3.9]}, "log10_rate_per_site_per_second_if_it_were_the_only_reaction": {"r²SCAN+rVV10": [-11.5, -9.5, -8.1, -7.1], "rev-vdW-DF2": [-13.8, -11.4, -9.7, -8.5], "optB88-vdW": [-9.3, -7.7, -6.7, -5.9], "HSE06-D3(BJ)": [-12.7, -10.0, -8.5, -7.5], "ωB97M-V": [-15.9, -13.0, -11.1, -9.7], "spread": [6.6, 5.3, 4.4, 3.8]}}, {"equation": "Ru(EtCp)₂ → Ru(EtCp)* + EtCp*", "note": "By r²SCAN+rVV10 at 150 °C its product mostly falls back, so its rate rests on the assumed further step, and would be higher if that is quicker.", "vibrations": "calculated and estimated", "over_its_transition_state_from_the_bound_molecule": {"log10_prefactor_per_second_at_250_C": 12.7, "log10_rate_constant_per_second": {"r²SCAN+rVV10": [-18.1, -12.2, -8.2, -5.3], "rev-vdW-DF2": [-17.3, -11.5, -7.7, -4.8], "optB88-vdW": [-16.6, -11.0, -7.2, -4.4], "HSE06-D3(BJ)": [-19.9, -13.6, -9.4, -6.4], "ωB97M-V": [-20.8, -14.4, -10.0, -6.9], "spread": [4.2, 3.4, 2.8, 2.5]}}, "log10_rate_per_site_per_second_if_it_were_the_only_reaction": {"r²SCAN+rVV10": [-21.2, -19.9, -19.0, -18.3], "rev-vdW-DF2": [-26.1, -23.8, -22.3, -21.2], "optB88-vdW": [-21.5, -20.1, -19.1, -18.4], "HSE06-D3(BJ)": [-20.6, -18.8, -18.1, -17.5], "ωB97M-V": [-22.4, -20.8, -19.7, -18.9], "spread": [5.5, 5.0, 4.2, 3.7]}}]}, "run_times": ["placing of the adsorbate's starts, by geometry alone: 6 s on 4 vCPUs (AMD EPYC).", "relaxations with a learned potential, and not DFT, 2 runs (159 atoms): 3 to 75 s each on one shared H100.", "anneals by molecular dynamics, and relaxations with a learned potential, and not DFT, 4 runs (142 to 159 atoms): 24 to 70 s each on one shared H100.", "search for poses with the learned potential PET-MAD-S 1.6.0 and D3 (159 atoms): 2,866 s on 16 vCPUs (AMD EPYC).", "r²SCAN+rVV10 relaxation, with the learned potential PET-MAD choosing the steps, 18 runs (126 to 159 atoms): 69 to 933 s each on 16 vCPUs (AMD EPYC, Intel Xeon).", "r²SCAN+rVV10 single point, with a search for lower electronic states, 28 runs (126 to 159 atoms): 117 to 1,099 s each on 16 vCPUs (AMD EPYC, Intel Xeon).", "r²SCAN+rVV10 relaxation of a molecule in the DFT code, with the learned potential PET-MAD choosing the steps, 2 runs (33 atoms): 48 to 336 s each on 16 vCPUs (AMD EPYC).", "r²SCAN+rVV10 single point of a molecule in the DFT code, with a search for lower electronic states (33 atoms): 36 s on 16 vCPUs (AMD EPYC).", "search for the step's paths with the learned potential PET-MAD and D3(BJ), 2 runs (159 atoms): 9,368 to 24,643 s each on 16 vCPUs (AMD EPYC).", "first guesses at the step's saddles with the learned potential PET-MAD and D3(BJ), 2 runs (159 atoms): 607 to 779 s each on 16 vCPUs (AMD EPYC, Intel Xeon).", "searches for saddles and their ends with a learned potential, and not DFT, 6 runs (159 atoms): 29 to 735 s each on one shared H100.", "turning groups about their bonds, with no energies, 2 runs: 3 to 4 s each on 4 vCPUs (AMD EPYC).", "checks of the proposed structures with the learned potential PET-MAD and D3(BJ), 2 runs (159 atoms): 629 to 1,751 s each on 8 vCPUs (AMD EPYC).", "r²SCAN+rVV10 search for saddles and their ends in the DFT code, with the learned potential PET-MAD choosing the steps, 3 runs (159 atoms): 961 to 6,197 s each on 32 vCPUs (Intel Xeon).", "r²SCAN+rVV10 search for saddles and their ends in the DFT code, with the learned potential PET-MAD choosing the steps, 4 runs (159 atoms): 2,028 to 5,140 s each on 16 vCPUs (AMD EPYC, Intel Xeon).", "r²SCAN+rVV10 relaxation of a molecule in the DFT code, with the learned potential PET-MAD choosing the steps, 2 runs (17 atoms): 39 to 82 s each on 8 vCPUs (AMD EPYC, Intel Xeon).", "r²SCAN+rVV10 single point of a molecule in the DFT code, with a search for lower electronic states, 2 runs (17 atoms): 68 to 128 s each on 8 vCPUs (AMD EPYC, Intel Xeon).", "rev-vdW-DF2 single point, with a search for lower electronic states, 6 runs (126 to 159 atoms): 97 to 206 s each on 16 vCPUs (AMD EPYC, Intel Xeon).", "optB88-vdW single point, with a search for lower electronic states, 6 runs (126 to 159 atoms): 78 to 141 s each on 16 vCPUs (AMD EPYC, Intel Xeon).", "HSE06-D3(BJ) single point, with a search for lower electronic states, 6 runs (126 to 159 atoms): 571 to 2,183 s each on 16 vCPUs (AMD EPYC, Intel Xeon).", "ωB97M-V single point, with a search for lower electronic states, 6 runs (126 to 159 atoms): 2,221 to 9,018 s each on 16 vCPUs (AMD EPYC, Intel Xeon).", "rev-vdW-DF2 single point of a molecule in the DFT code, with a search for lower electronic states (33 atoms): 32 s on 16 vCPUs (AMD EPYC).", "optB88-vdW single point of a molecule in the DFT code, with a search for lower electronic states (33 atoms): 22 s on 16 vCPUs (AMD EPYC).", "HSE06-D3(BJ) single point of a molecule in the DFT code, with a search for lower electronic states (33 atoms): 10 s on one H200.", "ωB97M-V single point of a molecule in the DFT code, with a search for lower electronic states (33 atoms): 20 s on one H200.", "rev-vdW-DF2 single point of a molecule in the DFT code, with a search for lower electronic states, 2 runs (17 atoms): 76 to 77 s each on 8 vCPUs (Intel Xeon).", "optB88-vdW single point of a molecule in the DFT code, with a search for lower electronic states, 2 runs (17 atoms): 33 to 74 s each on 8 vCPUs (AMD EPYC, Intel Xeon).", "HSE06-D3(BJ) single point of a molecule in the DFT code, with a search for lower electronic states, 2 runs (17 atoms): 46 to 114 s each on 8 vCPUs (AMD EPYC, Intel Xeon).", "ωB97M-V single point of a molecule in the DFT code, with a search for lower electronic states, 2 runs (17 atoms): 309 to 360 s each on 8 vCPUs (Intel Xeon).", "rev-vdW-DF2 single points on 5 structures in the DFT code, with a search for lower electronic states, 2 runs (159 atoms): 1,512 to 1,591 s each on 16 vCPUs (Intel Xeon).", "optB88-vdW single points on 5 structures in the DFT code, with a search for lower electronic states, 2 runs (159 atoms): 595 to 956 s each on 16 vCPUs (AMD EPYC, Intel Xeon).", "HSE06-D3(BJ) single points on 5 structures in the DFT code, with a search for lower electronic states, 2 runs (159 atoms): 4,200 to 9,671 s each on 16 vCPUs (AMD EPYC, Intel Xeon).", "a run of the DFT code that needed more memory, 3 runs (142 to 159 atoms): 3,637 to 10,587 s each on 16 vCPUs (AMD EPYC, Intel Xeon).", "ωB97M-V single points on 5 structures in the DFT code, with a search for lower electronic states, 2 runs (159 atoms): 8,113 to 10,384 s each on 32 vCPUs (Intel Xeon).", "rev-vdW-DF2 single points on 4 structures in the DFT code, with a search for lower electronic states (159 atoms): 381 s on 16 vCPUs (AMD EPYC).", "optB88-vdW single points on 4 structures in the DFT code, with a search for lower electronic states (159 atoms): 394 s on 16 vCPUs (AMD EPYC).", "HSE06-D3(BJ) single points on 4 structures in the DFT code, with a search for lower electronic states (159 atoms): 3,070 s on 16 vCPUs (AMD EPYC).", "ωB97M-V single points on 4 structures in the DFT code, with a search for lower electronic states (159 atoms): 12,871 s on 32 vCPUs (Intel Xeon).", "r²SCAN+rVV10 force constants by finite differences in the DFT code, 13 runs (33 to 159 atoms): 237 to 5,517 s each on 16 vCPUs (AMD EPYC, Intel Xeon).", "r²SCAN+rVV10 force constants by finite differences in the DFT code (17 atoms): 1,126 s on 8 vCPUs (Intel Xeon)."]}